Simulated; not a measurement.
{"formula": "PtTe", "space_group": "R-3m", "property": "plasma frequency and Fermi velocity", "method": {"name": "r²SCAN+rVV10", "program": "The DFT code and BoltzTraP2 26.3.1", "known_error": "In our tests on 28 metals, its plasma frequencies missed the measured ones by 13% in the median and were mostly too high, most of all in the magnets Fe and FeSn, at 1.7 and 2.6 times the measured."}, "notes": ["BoltzTraP2 interpolated the bands from 264 irreducible k-points. The sums over the Fermi surface are at 300 K, without spin–orbit coupling. The plasma frequency is Drude's, unscreened. All electrons are taken to have one mean free path λ, which isn't calculated. Correlations that make electrons heavier are left out.", "The remaining notes are on the crystal's structure and ground state.", "A crystal with this formula and space group has been made, but this one began from another, predicted structure, and needn't have the same arrangement of atoms."], "values": {"plasma_frequency_eV": 4.73, "rms_fermi_velocity_1e5_m_per_s": 6.55, "resistivity_times_mean_free_path_1e-16_ohm_m2": 14.8, "lowest_plasma_frequency_eV": 3.03, "highest_plasma_frequency_eV": 5.39, "resistivity_times_mean_free_path_along_best_axis_1e-16_ohm_m2": 11.6, "resistivity_times_mean_free_path_along_worst_axis_1e-16_ohm_m2": 33.1}, "structure": {"cell": {"a": 3.93, "c": 21.781}, "sites": [["Pt", "6c", 0, 0, 0.2008], ["Te", "6c", 0, 0, 0.4075]], "relaxed_in": "r²SCAN+rVV10", "starting_structure": "a calculated one from the Alexandria database"}, "ground_state": {"method": "r²SCAN+rVV10", "program": "dft", "energy_above_hull_meV_per_atom": 41, "magnetic_order": "none"}, "notes_on_the_results": {"notes": ["The plasma frequency is 5.39 eV in the ab plane and 3.03 along c, with a root mean square of 4.73. On their own k-mesh, these sums have 0.49 states per eV and atom at the Fermi level.", "The resistivity times λ is 11.6 × 10⁻¹⁶ Ω m² in the ab plane and 33.1 along c, with a harmonic mean of 14.8.", "The remaining notes are on the crystal's structure and ground state.", "The crystal lies 41 meV per atom above another structure of this formula, a measured one (COD 8104022) in space group R-3m too but with its atoms arranged differently."]}, "run_times": {"this_property": ["r²SCAN+rVV10 single point with band energies, 3 runs (4 atoms, 500 k-points): from 14 s (bands at 98 k-points) to 18 s (bands at 320 k-points) on 4 vCPUs (AMD EPYC), summing to 49 s.", "BoltzTraP2, band interpolation and Boltzmann transport, 2 runs (4 atoms, 4 bands): 5 s (264 irreducible k-points) and 6 s (98 irreducible k-points) on 4 vCPUs (AMD EPYC).", "Together these used 4.0 vCPU-minutes."]}}